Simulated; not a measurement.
{"formula": "Sc3Rh2Al", "space_group": "P4/mmm", "property": "Bader charges", "method": {"name": "r²SCAN, with Bader's analysis of the density", "program": "our DFT code", "known_error": "In our tests on over 100 crystals, our DFT code's and VASP's mean charges of an element differed by 0.01 e in the median, and by about 0.3 e at most, in perchlorates, where our DFT code's match a calculation with all the electrons."}, "notes": ["Sites are numbered by element in the order of the structure's list, and are given only where an element's atoms differ by 0.05 e or more.", "A Bader charge is not an oxidation state: in a salt it's usually smaller, and in an alloy it also counts how the atoms share the space.", "Our own script averages the atoms' charges, and gives any maximum of the density on a bond between two like atoms of a non-metal or metalloid to those atoms.", "Electrons between the atoms, as in an electride, count as an atom's unless the density has a maximum there."], "values": {"mean_charges_e": {"Sc": 1.51, "Rh": -1.73, "Al": -1.06}, "charges_of_unlike_sites_e": {"Sc1": 1.59, "Sc2": 1.47}, "mean_basin_volumes_Å3": {"Sc": 10.8, "Rh": 24.3, "Al": 23.9}}, "structure": {"cell": {"a": 3.261, "c": 9.862}, "sites": [["Sc", "1a", 0, 0, 0], ["Sc", "2g", 0, 0, 0.3188], ["Rh", "2h", 0.5, 0.5, 0.1637], ["Al", "1d", 0.5, 0.5, 0.5]], "relaxed_in": "r²SCAN", "starting_structure": "a calculated one from the Alexandria database"}, "ground_state": {"method": "r²SCAN", "program": "our DFT code", "energy_above_hull_meV_per_atom": 20, "magnetic_order": "none"}, "run_times": {"this_property": ["Our DFT code, r²SCAN single point with Bader charges (6 atoms, 864 k-points): 15 s on 4 vCPUs (AMD EPYC)."]}}